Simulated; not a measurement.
{"material": "Hf0.5Zr0.5O2 with C on 12.5% of the cation sites, stress-free", "wanted": "its permittivity, stiffness and piezoelectric constants", "series": ["Hf0.5Zr0.5O2 with 4 X on cation sites, in a cell of 32 formula units, stress-free: the element X changes", "Hf0.5Zr0.5O2 with n C on cation sites, in a cell of 32 formula units, stress-free: the number n changes", "Fluorite oxides with 4 C on cation sites, in a cell of 32 formula units, stress-free: the host changes"], "method": "Plane-wave PAW DFT in our DFT code, at 0 K, in a neutral periodic cell of 32 formula units, Hf14Zr14C4O64, with a smooth cutoff centred at 570 eV (510 in HSE06). Structures were searched with the learned potential PET-MAD, and relaxed on the forces of r²SCAN+rVV10. The cations are in one fixed quasi-random arrangement. The search for the tetragonal phase leans against forms in which Hf and Zr lose their eighth bond, so such a form can lie lower. The cell's edges are relaxed and its angles held, but for the monoclinic one. Values in r²SCAN, PBEsol, LDA and HSE06 are each relaxed again in that functional, on its own lattice. Gaps are between the last filled and the first empty level on four k-points that include Γ, after a search for lower electronic states. Optical permittivities and Born charges are by perturbation theory, on k-points that our DFT code refines. The ions' harmonic response, the stiffness and the Berry phases are by finite differences on the k-point (¼, ¼, ¼), and in HSE06 on those four points.", "definitions": "Permittivities are relative and at fixed strain, stiffnesses are at fixed field, and piezoelectric constants are the proper ones. All are those of one domain, with no part from moving walls, hopping defects or a change of phase. Axes 1, 2 and 3 are x, y and z, which lie along or near each cell's a, b and c. In the polar phase a is the long axis, and c points along the polarisation as counted from the fluorite structure. The tetragonal phase has a cell like the fluorite's, and its fourfold axis is that of its largest shift, which is usually a. d33f is along c, with the plane across it clamped. A mean is a third of the trace. The effective polar frequency is that at which one vibration with all the Born charges' strength would give the ions' part of the permittivity. The shifts are means along axis 3, for a field or a strain along it, and linearity is tested only there. Coordinations are Hoppe's effective ones.", "known_errors": ["Mean errors of r²SCAN+rVV10 against measurements at room temperature, with marks that were set beforehand: monoclinic and polar fluorites' static permittivity, 17% on 4 values (mark 25%); bulk yttria-stabilised zirconia's static permittivity, 21% on 4 values (mark 20%) and 44% on 1 change with doping, which misses; doped tetragonal and cubic films' static permittivity, 41% on 6 values (mark 25%), which misses; yttria-stabilised zirconia's optical permittivity, 9% on 1 value (mark 10%).", "For HfO2 and its alloys alone, the sizes were off by these amounts: static permittivity −31 to +145% (8 values).", "For ZrO2 and its alloys alone, the sizes were off by these amounts: static permittivity −11 to +27% (6 values); optical permittivity +9% (1 value).", "Laboratories differ by up to about half on these permittivities. Stiffnesses, piezoelectric constants, strained films and uncompensated vacancies weren't checked against measurements.", "Against denser k-meshes, in one or two doped cells, the semilocal permittivities, stiffnesses and e33 moved by 0.2% at most, and the shears' e by under 2%, but the one k-point splits tetragonal HfO2's two equal principal values by up to 6%.", "In 16 polar cells VASP, along our DFT code's patterns of shifts, differed on average by 2.9% in the ions' part of ε33, 3.7% in e33 and 0.6% in C33.", "In 3 doped hafnias, the standard deviation between two or three quasi-random arrangements was 0 to 2% in the monoclinic phase's mean static permittivity, 1 to 5% in the polar one's, 18 to 39% in the tetragonal one's and 7 to 43% in e33.", "In 5 doped zirconias, the standard deviation between two or three quasi-random arrangements was 0 to 1% in the monoclinic phase's mean static permittivity, 1 to 10% in the polar one's, 2 to 7% in the tetragonal one's and 3 to 32% in e33."], "doubts": ["Some of these results are doubtful; see the notes after them."], "phases": {"polar orthorhombic (Pca2₁)": {"mean_static_permittivity": {"r²SCAN+rVV10": 22.0, "r²SCAN": 22.4, "PBEsol": 28.4, "HSE06": 22.5}, "static_permittivity_11_22_33": {"r²SCAN+rVV10": [17.9, 21.1, 27.0], "r²SCAN": [18.5, 21.5, 27.3], "PBEsol": [19.4, 26.7, 39.1], "HSE06": [18.1, 21.1, 28.3]}, "mean_optical_permittivity": {"r²SCAN+rVV10": 4.57, "r²SCAN": 4.54, "PBEsol": 4.96, "HSE06": 4.24}, "e33_C_per_m2": {"r²SCAN+rVV10": -0.51, "r²SCAN": -0.38, "PBEsol": -0.86, "HSE06": -0.4}, "e31_C_per_m2": {"r²SCAN+rVV10": -0.2, "r²SCAN": -0.57, "PBEsol": 1.24, "HSE06": -0.7}, "e32_C_per_m2": {"r²SCAN+rVV10": -1.18, "r²SCAN": -1.19, "PBEsol": -1.4, "HSE06": -1.27}, "e15_C_per_m2": {"r²SCAN+rVV10": -0.09, "r²SCAN": -0.17, "PBEsol": -0.05, "HSE06": -0.21}, "e24_C_per_m2": {"r²SCAN+rVV10": 0.52, "r²SCAN": 0.42, "PBEsol": 1.16, "HSE06": 0.35}, "d33_pm_per_V": {"r²SCAN+rVV10": -0.5, "r²SCAN": 0.3, "PBEsol": -5.4, "HSE06": 0.3}, "d31_pm_per_V": {"r²SCAN+rVV10": 1.6, "r²SCAN": -0.4, "PBEsol": 19.1, "HSE06": -0.9}, "d32_pm_per_V": {"r²SCAN+rVV10": -4.3, "r²SCAN": -3.9, "PBEsol": -10.8, "HSE06": -3.9}, "d15_pm_per_V": {"r²SCAN+rVV10": -1.2, "r²SCAN": -2.6, "PBEsol": -1.0, "HSE06": -3.5}, "d24_pm_per_V": {"r²SCAN+rVV10": 9.5, "r²SCAN": 7.5, "PBEsol": 40.7, "HSE06": 6.4}, "d33f_pm_per_V": {"r²SCAN+rVV10": -1.49, "r²SCAN": -1.12, "PBEsol": -2.75, "HSE06": -1.22}, "C11_C22_C33_GPa": {"r²SCAN+rVV10": [289, 302, 323], "r²SCAN": [275, 297, 317], "PBEsol": [247, 284, 306], "HSE06": [265, 298, 318]}, "C23_C13_C12_GPa": {"r²SCAN+rVV10": [107, 100, 115], "r²SCAN": [104, 91, 106], "PBEsol": [100, 101, 111], "HSE06": [101, 84, 100]}, "C44_C55_C66_GPa": {"r²SCAN+rVV10": [56, 65, 78], "r²SCAN": [56, 61, 74], "PBEsol": [39, 56, 70], "HSE06": [57, 57, 71]}, "Hill_bulk_and_shear_moduli_GPa": {"r²SCAN+rVV10": [173, 77], "r²SCAN": [165, 75], "PBEsol": [160, 62], "HSE06": [160, 74]}, "gap_eV": {"r²SCAN+rVV10": 3.78, "r²SCAN": 3.83, "PBEsol": 3.3, "HSE06": 5.01}, "lattice_constants_A": {"r²SCAN+rVV10": [5.266, 5.03, 5.08], "r²SCAN": [5.285, 5.046, 5.096], "PBEsol": [5.261, 5.03, 5.077], "HSE06": [5.284, 5.046, 5.093]}, "no_value": {"LDA": "It distorted past our own limits for counting it as that phase, or changed its variant. It ended 0.37 Å rms from the pure polar phase, with 6 atoms over 0.7 Å from its sites, and 12% of the way to the monoclinic phase."}, "what_explains_them_in_r²SCAN+rVV10": {"volume_per_cation_site_A3": 33.64, "density_g_per_cm3": 7.478, "by_element": {"C": {"coordination": 3.0, "bond_A": 1.286, "bader_charge_e": 2.37, "mean_born_charge_e": 2.55, "shift_against_O_pm_per_MV_per_cm": -0.13, "shift_against_O_pm_per_percent_of_strain": -0.55}, "Hf": {"coordination": 6.3, "bond_A": 2.117, "bader_charge_e": 2.72, "mean_born_charge_e": 5.13, "shift_against_O_pm_per_MV_per_cm": 2.3, "shift_against_O_pm_per_percent_of_strain": -0.53}, "Zr": {"coordination": 6.2, "bond_A": 2.128, "bader_charge_e": 2.67, "mean_born_charge_e": 5.2, "shift_against_O_pm_per_MV_per_cm": 1.87, "shift_against_O_pm_per_percent_of_strain": -0.45}, "O": {"coordination": 2.8, "bond_A": 1.957, "bader_charge_e": -1.33, "mean_born_charge_e": -2.42}}, "largest_shear_stress_that_the_held_shape_leaves_GPa": 1.0, "anions'_mean_polar_shift_A": 0.278, "effective_polar_frequency_per_cm": 308, "ions'_part_of_the_permittivity_33": {"linear": 22.4, "between fields of ±1 MV/cm": 39.9}, "with_the_ions_clamped": {"e33_C_per_m2": 0.47, "C33_GPa": 452}, "ions'_part_of_e33_C_per_m2": {"linear": -0.99, "between strains of ±0.5%": -0.98}}}, "tetragonal (P4₂/nmc)": {"not_found": "It distorted past our own limits for counting it as that phase. It ended 0.49 Å rms from the pure tetragonal phase, with 16 atoms over 0.7 Å from its sites, and 17% of the way to the polar phase."}, "monoclinic (P2₁/c)": {"mean_static_permittivity": {"r²SCAN+rVV10": 15.7, "r²SCAN": 16.1, "PBEsol": 16.5, "LDA": 15.6, "HSE06": 15.6}, "static_permittivity's_principal_values": {"r²SCAN+rVV10": [14.6, 15.6, 16.9], "r²SCAN": [14.9, 16.0, 17.3], "PBEsol": [15.4, 16.4, 17.8], "LDA": [14.6, 15.5, 16.7], "HSE06": [14.5, 15.5, 16.9]}, "mean_optical_permittivity": {"r²SCAN+rVV10": 4.38, "r²SCAN": 4.35, "PBEsol": 4.73, "LDA": 4.76, "HSE06": 4.07}, "Hill_bulk_and_shear_moduli_GPa": {"r²SCAN+rVV10": [170, 77]}, "gap_eV": {"r²SCAN+rVV10": 3.2, "r²SCAN": 3.27, "PBEsol": 2.77, "LDA": 2.65, "HSE06": 4.46}, "lattice_constants_A": {"r²SCAN+rVV10": [5.327, 5.182, 5.128], "r²SCAN": [5.343, 5.203, 5.141], "PBEsol": [5.322, 5.186, 5.128], "LDA": [5.275, 5.137, 5.084], "HSE06": [5.339, 5.209, 5.136]}, "what_explains_them_in_r²SCAN+rVV10": {"angles_deg": [90.0, 90.0, 98.8], "volume_per_cation_site_A3": 34.98, "density_g_per_cm3": 7.192, "by_element": {"C": {"coordination": 3.0, "bond_A": 1.285, "bader_charge_e": 2.39, "mean_born_charge_e": 2.68, "shift_against_O_pm_per_MV_per_cm": -0.06}, "Hf": {"coordination": 6.4, "bond_A": 2.119, "bader_charge_e": 2.71, "mean_born_charge_e": 5.03, "shift_against_O_pm_per_MV_per_cm": 0.52}, "Zr": {"coordination": 6.4, "bond_A": 2.127, "bader_charge_e": 2.67, "mean_born_charge_e": 5.12, "shift_against_O_pm_per_MV_per_cm": 0.56}, "O": {"coordination": 2.8, "bond_A": 1.958, "bader_charge_e": -1.33, "mean_born_charge_e": -2.39}}, "largest_shear_stress_that_the_held_shape_leaves_GPa": 0.6, "effective_polar_frequency_per_cm": 374, "ions'_part_of_the_permittivity_33": {"linear": 12.3, "between fields of ±1 MV/cm": 12.3}}}}, "changes": {"from": "Hf0.5Zr0.5O2, stress-free", "the polar phase's mean static permittivity": {"r²SCAN+rVV10": -0.9, "r²SCAN": -1.2, "PBEsol": 4.2, "HSE06": -0.2, "methods_agree_on_the_sign": "no"}, "the polar phase's e33, in C/m²": {"r²SCAN+rVV10": 1.01, "r²SCAN": 0.99, "PBEsol": 0.58, "HSE06": 0.95, "methods_agree_on_the_sign": "yes"}, "the polar phase's d33 with its plane clamped, in pm/V": {"r²SCAN+rVV10": 2.39, "r²SCAN": 2.36, "PBEsol": 1.07, "HSE06": 2.1, "methods_agree_on_the_sign": "yes"}, "the monoclinic phase's mean static permittivity": {"r²SCAN+rVV10": -2.8, "r²SCAN": -2.7, "PBEsol": -2.9, "LDA": -2.9, "HSE06": -2.5, "methods_agree_on_the_sign": "yes"}}, "r²SCAN+rVV10_structure_of_the_polar_phase": {"cell_A": [[10.532, 0.0, 0.0], [0.0, 10.061, 0.0], [0.0, 0.0, 10.161]], "fractional_positions": {"C": "0.9498 0.1006 0.9826; 0.6586 0.4818 0.7681; 0.4500 0.6119 0.4870; 0.5685 0.1361 0.2324", "Hf": "0.9851 0.9926 0.5062; 0.0305 0.7459 0.2455; 0.9889 0.4941 0.5016; 0.0239 0.2698 0.7442; 0.7429 0.7514 0.4907; 0.7431 0.2858 0.5191; 0.5036 0.7509 0.7489; 0.5288 0.7631 0.2371; 0.4806 0.4875 0.0206; 0.5106 0.2469 0.7449; 0.2718 0.9881 0.2370; 0.2398 0.7530 0.9990; 0.2269 0.7720 0.4945; 0.2416 0.2561 0.0005", "Zr": "0.0201 0.7542 0.7593; 0.9816 0.4853 0.9999; 0.0150 0.2544 0.2609; 0.7637 0.9795 0.7509; 0.7909 0.9635 0.2445; 0.7536 0.7476 0.0030; 0.7638 0.4789 0.2657; 0.7384 0.2745 0.0038; 0.4941 0.9843 0.9844; 0.4929 0.9891 0.5041; 0.2564 0.9862 0.7559; 0.2759 0.4773 0.7562; 0.2607 0.4743 0.2542; 0.2478 0.2629 0.4969", "O": "0.8567 0.8440 0.8621; 0.8848 0.8533 0.6234; 0.8808 0.8429 0.3794; 0.8846 0.8299 0.1308; 0.9497 0.5935 0.8367; 0.8212 0.5858 0.5285; 0.9467 0.5746 0.3063; 0.8189 0.5745 0.0656; 0.8844 0.3315 0.8878; 0.8961 0.3599 0.6266; 0.8791 0.3388 0.3843; 0.8765 0.3401 0.1373; 0.9450 0.0884 0.8561; 0.8265 0.0954 0.5920; 0.9295 0.0818 0.3242; 0.8437 0.0841 0.0488; 0.6167 0.8621 0.8693; 0.6319 0.8775 0.6249; 0.6278 0.8970 0.3699; 0.6464 0.8982 0.1157; 0.6817 0.6031 0.7768; 0.5490 0.6507 0.5498; 0.6921 0.6687 0.3047; 0.5774 0.6607 0.0667; 0.6246 0.4116 0.8735; 0.6493 0.4105 0.6643; 0.6485 0.3971 0.3969; 0.6326 0.3998 0.1182; 0.6686 0.1437 0.8527; 0.5839 0.1602 0.5770; 0.6778 0.1479 0.2874; 0.5666 0.1488 0.1045; 0.3746 0.8480 0.8732; 0.3817 0.8479 0.6232; 0.3769 0.8670 0.3685; 0.4030 0.8649 0.1178; 0.4388 0.5832 0.8309; 0.3462 0.5947 0.5541; 0.4464 0.6077 0.3616; 0.3417 0.6074 0.1033; 0.3840 0.3446 0.8843; 0.3786 0.3374 0.6380; 0.3536 0.3661 0.3781; 0.3668 0.3587 0.1207; 0.4366 0.0764 0.8055; 0.3287 0.0826 0.5485; 0.4705 0.1004 0.2968; 0.3177 0.0816 0.0530; 0.1304 0.8826 0.8741; 0.1313 0.9007 0.6232; 0.1210 0.8959 0.3760; 0.1569 0.8715 0.1360; 0.1992 0.6510 0.8180; 0.0797 0.6600 0.5739; 0.1908 0.6547 0.3332; 0.0867 0.6423 0.0753; 0.1319 0.3925 0.8772; 0.1397 0.4000 0.6269; 0.1142 0.3861 0.3794; 0.1257 0.3714 0.1265; 0.1919 0.1635 0.8118; 0.0723 0.1582 0.5717; 0.1881 0.1538 0.3020; 0.0474 0.1394 0.0452"}}, "notes_on_the_results": {"doubts": ["The polar phase's softest strain has a modulus of 54 GPa in r²SCAN+rVV10, 53 GPa in r²SCAN, 31 GPa in PBEsol and 50 GPa in HSE06, so the constants d that involve it are uncertain.", "The polar phase's ions don't respond linearly to fields of ±1 MV/cm in r²SCAN+rVV10, so its linear values may hold only for much smaller ones.", "The methods disagree widely on the polar phase's e33, in C/m²: from -0.86 to -0.38."]}, "run_times": ["one phase's search with PET-MAD, and its r²SCAN+rVV10 relaxations in our DFT code, 6 runs (96 atoms): 262 to 733 s each on 8 vCPUs (AMD EPYC).", "r²SCAN+rVV10 relaxations and responses to fields and strains, for 2 phases, in our DFT code (96 atoms): 2,702 s on 16 vCPUs (AMD EPYC).", "the phases relaxed again in r²SCAN, in our DFT code, with steps from PET-MAD (96 atoms): 83 s on 8 vCPUs (AMD EPYC).", "r²SCAN relaxations and responses to fields and strains, for 2 phases, in our DFT code (96 atoms): 1,504 s on 16 vCPUs (AMD EPYC).", "the phases relaxed again in PBEsol, in our DFT code, with steps from PET-MAD (96 atoms): 154 s on 8 vCPUs (AMD EPYC).", "PBEsol relaxations and responses to fields and strains, for 2 phases, in our DFT code (96 atoms): 1,397 s on 16 vCPUs (AMD EPYC).", "the phases relaxed again in LDA, in our DFT code, with steps from PET-MAD (96 atoms): 133 s on 8 vCPUs (AMD EPYC).", "LDA relaxations and responses to fields and strains, for 1 phase, in our DFT code (96 atoms): 419 s on 16 vCPUs (AMD EPYC).", "HSE06 relaxations and responses to fields and strains, for 2 phases, in our DFT code (96 atoms): 413 s on one H200."]}